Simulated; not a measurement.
{"formula": "C8H5NiS3Se2", "space_group": "P2_1", "property": "relaxed structure and formation energy", "method": {"name": "r²SCAN+rVV10", "program": "dft", "known_error": "On molecular and organic crystals with hydrogen in our tests, none with a Hubbard U, it put 14 formation energies 0.1 eV per atom below their measured enthalpies, and made volumes 5% too small, on average. Its competing phases and elements may have used any of our builds. Put on one zero, their energies agreed within 0.13 meV per atom in nine of ten, but about one magnetic run in fifty ended in another state."}, "notes": ["The hull is built from a list of measured and predicted phases of these elements, in the same method. Most of those were relaxed by a learned potential and then loosely by DFT, which in a few left the potential's cell as it was.", "In our tests the cohesive energies of 22 transition metals missed by 0.4 eV per atom on average, and a compound carries its elements' errors in proportion.", "The formation energy leaves out zero-point energy, which matters with so much hydrogen.", "The cohesive energy is relative to free atoms, and not to free molecules.", "An organic compound can lie far above the hull and still keep, since its bonds change only over high barriers.", "The groups are judged by their atoms' distances, and leave out bonds to metals.", "A label such as C1 counts that element's sites, in the structure's order.", "Our list of phases has no other structure of this formula, so none was compared.", "Its gap is called direct or indirect in the zone of the magnetic cell, which is twice as large as the crystal's primitive cell and folds its bands.", "Without a U, the gap in r²SCAN+rVV10 of a compound with moments on an open d shell can be several times too narrow.", "r²SCAN+rVV10 can choose the wrong magnetic order, or give one to a crystal that really has none."], "structure": {"cell": {"a": 5.935, "b": 7.896, "c": 11.787, "beta": 98.74}, "sites": [["Ni", "2a", 0.0366, 0.0028, 0.2683], ["C", "2a", 0.0409, 0.67, 0.872], ["C", "2a", -0.0085, 0.8794, 0.1101], ["C", "2a", 0.1052, 0.0394, 0.1016], ["C", "2a", 0.1694, 0.0329, 0.5382], ["C", "2a", 0.2249, 0.4123, 0.8593], ["C", "2a", 0.2414, 0.5911, 0.8431], ["C", "2a", 0.3588, 0.9587, 0.5075], ["C", "2a", 0.444, 0.9867, 0.7302], ["H", "2a", -0.0011, 0.3035, 0.1328], ["H", "2a", 0.0633, 0.7564, 0.0974], ["H", "2a", 0.2731, 0.0556, 0.0783], ["H", "2a", 0.3512, 0.3188, 0.8459], ["H", "2a", 0.383, 0.6568, 0.8153], ["Se", "2a", 0.0861, 0.5846, 0.5699], ["Se", "2a", 0.3718, 0.8998, 0.3547], ["S", "2a", 0.1733, 0.0644, 0.6836], ["S", "2a", 0.4254, 0.4097, 0.3811], ["S", "2a", 0.4332, 0.4914, 0.1335]], "relaxed_in": "r²SCAN+rVV10", "before_relaxation": {"source": "a measured one from the Crystallography Open Database", "space_group": "P2_1", "cell": {"a": 6.075, "b": 7.98, "c": 11.837, "beta": 97.55}, "sites": [["Ni", "2a", 0.0642, 0, 0.2682], ["C", "2a", 0.018, 0.6694, 0.8669], ["C", "2a", 0.028, 0.8831, 0.1094], ["C", "2a", 0.13, 0.0531, 0.1049], ["C", "2a", 0.1736, 0.0284, 0.5357], ["C", "2a", 0.1796, 0.4142, 0.8623], ["C", "2a", 0.1973, 0.5831, 0.8494], ["C", "2a", 0.3615, 0.9568, 0.507], ["C", "2a", 0.4299, 0.9904, 0.7257], ["H", "2a", 0.0022, 0.2848, 0.1389], ["H", "2a", 0.0915, 0.7795, 0.0962], ["H", "2a", 0.2711, 0.0762, 0.0859], ["H", "2a", 0.2883, 0.3349, 0.8535], ["H", "2a", 0.3249, 0.6337, 0.8299], ["Se", "2a", 0.068, 0.5823, 0.5718], ["Se", "2a", 0.3857, 0.8959, 0.3565], ["S", "2a", 0.1705, 0.065, 0.6796], ["S", "2a", 0.4335, 0.4081, 0.3806], ["S", "2a", 0.4577, 0.4931, 0.1366]]}}, "values": {"formation_energy_eV_per_atom": 0.152, "energy_above_hull_meV_per_atom": 309, "cohesive_energy_eV_per_atom": 4.74, "band_gap_eV": 0.58, "gap_is_direct": false, "least_direct_gap_eV": 0.62, "density_g_per_cm3": 2.52, "volume_Å3_per_atom": 14.37, "magnetic_order": "antiferromagnetic", "kind_of_order_is_decided_in_this_method": true, "net_moment_μB_per_formula_unit": 0.0, "covalent_groups_of_non_metals_per_formula_unit": {"C5H5": 1, "C3S3Se2": 1}, "dimensions_of_bonding": 0, "is_polar": true, "nearest_neighbours_Å": {"C–H": 1.08, "C–C": 1.36, "C–S": 1.66, "C–Se": 1.87, "Ni–C": 2.07}, "neighbours": {"Ni": "5 C at 2.07 to 2.11 Å and 2 Se at 2.24 Å", "C1, C2, C3, C5 and C6": "1 H at 1.08 Å, 2 C at 1.41 to 1.44 Å (C–C–C 107 to 109°) and 1 Ni at 2.07 to 2.11 Å", "C4 and C7": "1 C at 1.36 Å, 1 S at 1.73 Å and 1 Se at 1.87 Å", "C8": "3 S (1 at 1.66 and 2 at 1.73 Å)", "H1, H2, H3, H4 and H5": "1 C at 1.08 Å", "Se1 and Se2": "1 C at 1.87 Å and 1 Ni at 2.24 Å (C–Se–Ni 100 to 101°)", "S1 and S2": "2 C at 1.73 Å (98° apart)", "S3": "1 C at 1.66 Å"}, "lowest_mixture_of_other_formulas": [{"formula": "C", "share_of_atoms": 0.355}, {"formula": "CH4", "space_group": "I-43m", "share_of_atoms": 0.329, "formation_energy_eV_per_atom": -0.258, "structure_is_from": "the Materials Project"}, {"formula": "NiS2", "space_group": "Pa-3", "share_of_atoms": 0.158, "formation_energy_eV_per_atom": -0.46, "structure_is_from": "the Materials Project"}, {"formula": "Se", "share_of_atoms": 0.105}, {"formula": "S", "share_of_atoms": 0.053}], "energy_above_that_mixture_meV_per_atom": 309}, "measured": ["Measured at an unlisted temperature: a = 6.075 Å, b = 7.980 Å, c = 11.837 Å and β = 97.55° (Dalton transactions, 2005; COD 7008183). The relaxed volume is 4.0% smaller. In the measured cell, the relaxed fractional coordinates put every atom but H within 0.30 Å of its measured place, and every H within 0.46 Å. A measured place of H is often rough, above all where it was found with X-rays, which hardly see H and put it too near the atom that it is bonded to.", "Measured: volume 14.97 Å³/atom (293 K, diffraction)."], "notes_on_the_results": {"notes": ["DFT reaches this structure both by itself and after a learned potential has taken the relaxation's first steps. No distortion of lower symmetry was looked for, except any that an order of spins or orbitals brings, so the crystal may be unstable against one.", "The strongest bonds, judged by their lengths, form separate NiC₈H₅Se₂S₃ groups, and the shortest contact between those is H–H at 2.37 Å. Between atoms other than H it is C–C at 3.31 Å.", "The formation energy is relative to ferromagnetic fcc Ni, graphite, H₂ molecules, trigonal Se and orthorhombic S₈."]}, "run_times": {"relaxation_and_ground_state": ["The learned potential PET-OMat, first guess at the structure, which DFT may not use (38 atoms): 20 s on 4 vCPUs (AMD EPYC).", "r²SCAN+rVV10 single point, 21 runs: from 11 s (38 atoms, 30 k-points, light settings) to 52 s (38 atoms, 96 k-points, spin-polarised) on 16 vCPUs, summing to 7.5 min.", "r²SCAN+rVV10 relaxation, 7 runs (spin-polarised): from 21 s (38 atoms, 32 k-points, 2 steps) to 2.0 min (76 atoms, 42 k-points, 9 steps) on 16 vCPUs, summing to 6.7 min.", "r²SCAN+rVV10 single point with band energies, 3 runs (76 atoms, 42 k-points, spin-polarised): from 2.6 min (bands at 25 k-points) to 8.2 min (bands at 74 k-points) on 16 vCPUs (Intel Xeon), summing to 14 min.", "Together these used 7.5 vCPU-hours."]}}